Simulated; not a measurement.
{"title": "First ligand exchange, on hydroxylated wurtzite ZnO(0001), with 5.6 bridging OH per nm²: Sn(OMe)₄ monomer binds at O–H and loses OMe as MeOH", "sort": "first ligand exchange", "process": "Steps of this sort occur in a precursor's half-cycle of atomic layer deposition. These molecules and this surface are one of many combinations that were calculated for comparison, and need not be a working process.", "equation": "O–H* + Sn(OMe)₄ → O–Sn(OMe)₃* + MeOH", "notation": "A star marks what is bound to the surface. OMe is methoxo. Sn(OMe)₄ arrives as a monomer. Such compounds can form dimers or chains, and the energies leave out what it takes to part those.", "surface": "hydroxylated wurtzite ZnO(0001), with 5.6 bridging OH per nm²", "molecules": ["Sn(OMe)₄, tetramethoxotin", "MeOH, methanol"], "series": [{"series": "on several surfaces: Sn(OMe)₄ monomer binds at X–H and loses OMe as MeOH", "what_changes": "the surface", "here": "hydroxylated wurtzite ZnO(0001), with 5.6 bridging OH per nm²"}, {"series": "on hydroxylated wurtzite ZnO(0001), with 5.6 bridging OH per nm²: SnL₄ binds at O–H and loses L as HL", "what_changes": "the ligand L", "here": "OMe (monomer)"}], "method": {"slab": "The slab was cut from the bulk crystal, with 4 bilayers, of which the lowest 2 are held. It has one OH for every two top Zn, at places that were sought with the learned potential PET-MAD and ranked in r²SCAN+rVV10. Its back has H on half of the O, which fills its bands. The cell has r²SCAN+rVV10's own lattice constants. The slab is undoped, so the field of the crystal's spontaneous polarisation isn't screened by carriers. For this record DFT relaxed all but the 54 held atoms of the slab's 114 (Zn₄₈H₁₂O₅₄), in a periodic cell of 11.17 by 11.17 Å at 120° (1.08 nm²) that is 30 Å high.", "dft": "Plane-wave PAW DFT in our DFT code, with a cutoff of 540 eV (around which the plane waves fade out), the Γ point alone, Gaussian smearing of 0.01 eV and a dipole correction. Each gas is one molecule in a box, at the same cutoff. Structures were converged on r²SCAN+rVV10's own forces, to 0.03 eV/Å unless a doubt says otherwise, by our optimiser, in which a learned potential only chooses the next point. Each energy is then a single point with a search for lower electronic states, magnetic ones included. The values in HSE06-D3(BJ), rev-vdW-DF2, RPBE and ωB97M-V are such single points on r²SCAN+rVV10's structures, and not those methods' own minima or saddles. RPBE has no dispersion term, so can put a state that dispersion binds, as it does a large adsorbed molecule, far too high.", "search": "Paths were searched with the potential PET-MAD (PET-MAD-S 1.6, learned from r²SCAN without spin), with D3(BJ) added. From 16 choices of reacting atoms it relaxed 224 poses with the bonds half made, tried to climb from 32 of them to saddles, and drove the bonds from 20 other starts, and found 42 paths, repeats included. The choices were of these sorts: at an OH bonded to three Zn, with that group's own hydrogen; at an OH bonded to three Zn, with the proton of a neighbour, an OH bonded to three Zn; at an O atom bonded to four Zn, with the proton of a neighbour, an OH bonded to three Zn; at an OH bonded to three Zn, with that group's own hydrogen, from a start that also touches an O atom bonded to four Zn; at an OH bonded to three Zn, with that group's own hydrogen, from a start that also touches an OH bonded to three Zn. A second learned potential made 192 further searches for saddles and relaxed 200 poses of the adsorbed gas. 4 of the lowest paths were then tried in DFT. The record gives one that runs downhill from the gas if there is one, and otherwise the lowest, preferring those without side reactions. Each saddle has a negative curvature in DFT, and was followed down on both sides. A lower path, or another reaction altogether, may exist. Any barrier between the gas and the path's start wasn't searched for in DFT.", "zero_point_terms": "They are harmonic, from the vibrations of 18 atoms at and around the reacting bonds, with all the others held. Each is for r²SCAN+rVV10's own states, and needn't suit a method whose value is between others. None is given for a value whose free molecule isn't wholly among those atoms. ", "warnings": "The optimiser's points go through the program's interface for dynamics, which can warn of a trajectory's energy whenever the search jumps to an unrelated structure. A real change of electronic state at a given structure shows against its single point, and is then listed as a doubt."}, "known_errors": ["This sort of step missed our check against measurements. Against 4 measured apparent activation energies, of silanes with silica's OH and of water with Al–CH₃, with zero-point terms added, r²SCAN+rVV10 was off by 0.27 eV on average (31% of their mean size), and too low in 2. On the same structures the error was 0.26 eV (30%) in HSE06-D3(BJ), 0.28 eV (33%) in rev-vdW-DF2, 0.48 eV (56%) in RPBE. Of 5 differences over 0.3 eV between those cases, r²SCAN+rVV10 had the right sign in 3, and was off by 0.45 eV (55%) on average. One reference was measured in supercritical CO₂, and one is our slope through two measured rates. No barrier of a metal precursor, or on a nitride, was checked. As a rough test of energies, one molecule's ligand exchanges in r²SCAN+rVV10 released this share of a whole cycle's measured heat, which includes the film's condensation: 72% for Al₂O₃.", "In 97 random steps of this kind, searched with one potential, a second search with twice the tries found a path more than 0.1 eV lower, or one with no barrier, in 16, where barriers averaged 0.9 eV. Three slower ones hadn't ended, and neither search can find a mechanism that wasn't among its routes.", "On our structures, mostly of non-metals, VASP's single points repeated 133 of r²SCAN+rVV10's barriers to 0.008 eV on average (1% of their mean size), and 159 reaction energies to 0.012 eV (1%). A finer k-mesh moved such values by under 0.01 eV on average (under 1%), and by 0.17 eV at most.", "Energies are electronic ones, extrapolated to no smearing, with no zero-point, thermal or entropy terms and no spin–orbit coupling. They hold for this slab and coverage, and the slab's size wasn't varied for this case."], "reacting_bonds": {"site_and_mechanism": "at an OH bonded to three Zn, with that group's own hydrogen, from a start that also touches an OH bonded to three Zn", "bonds_to_form": ["H109–O122", "Sn115–O103"], "bonds_to_break": ["O103–H109"], "pairs_that_the_search_drew_together": ["Sn115–O106"], "bonds_free_to_break_or_stay": ["Sn115–O122"]}, "outcome": "One saddle was found on the path. The path's largest rise is from the adsorbed complex to the products apart.", "values": [{"quantity": "barrier", "definition": "The energy of the saddle less that of the adsorbed complex. The path itself starts 0.20 eV above the latter, and no barrier between those two was calculated.", "eV": {"r²SCAN+rVV10": 0.7, "HSE06-D3(BJ)": 0.65, "rev-vdW-DF2": 0.63, "RPBE": 0.18, "ωB97M-V": 0.72}, "agreement": "The slab's 4 methods with dispersion span 0.09 eV, or 13% of r²SCAN+rVV10's value.", "zero_point_term_to_add_eV": {"r²SCAN+rVV10": -0.12}}, {"quantity": "saddle's energy from the gas", "definition": "The energy of the saddle less that of the reactants apart. It's negative where the saddle lies below the gas's level.", "eV": {"r²SCAN+rVV10": -2.65, "HSE06-D3(BJ)": -2.66, "rev-vdW-DF2": -2.2, "RPBE": -0.79, "ωB97M-V": -2.46}, "agreement": "The slab's 4 methods with dispersion agree on the sign, and span 0.46 eV, or 17% of r²SCAN+rVV10's value. RPBE, without dispersion, has the same sign as r²SCAN+rVV10."}, {"quantity": "reverse barrier", "definition": "The energy of the saddle less that of the path's end.", "eV": {"r²SCAN+rVV10": 0.06, "HSE06-D3(BJ)": 0.07, "rev-vdW-DF2": 0.07, "RPBE": 0.12, "ωB97M-V": 0.13}, "agreement": "The slab's 4 methods with dispersion span 0.07 eV.", "zero_point_term_to_add_eV": {"r²SCAN+rVV10": -0.11}}, {"quantity": "largest rise", "definition": "Each method's own largest rise from one state to a later one, between the reactants and the products, among the states that it calculated. In r²SCAN+rVV10 it's from the adsorbed complex to the products apart.", "eV": {"r²SCAN+rVV10": 1.38, "HSE06-D3(BJ)": 1.21, "rev-vdW-DF2": 1.16, "RPBE": 0.18, "ωB97M-V": 1.26}, "agreement": "The slab's 4 methods with dispersion span 0.22 eV, or 16% of r²SCAN+rVV10's value.", "zero_point_term_to_add_eV": {"r²SCAN+rVV10": -0.06}}, {"quantity": "adsorption energy", "definition": "The energy of the adsorbed complex less that of the reactants apart. It's negative where the gas binds. The value includes a change of the surface's own, in which O106–H112 parted. Only places near the reacting sites were searched.", "eV": {"r²SCAN+rVV10": -3.35, "HSE06-D3(BJ)": -3.31, "rev-vdW-DF2": -2.83, "RPBE": -0.97, "ωB97M-V": -3.18}, "agreement": "The slab's 4 methods with dispersion agree on the sign, and span 0.52 eV, or 16% of r²SCAN+rVV10's value. RPBE, without dispersion, has the same sign as r²SCAN+rVV10."}, {"quantity": "reaction energy", "definition": "The energy of the products apart less that of the reactants apart. It's negative where the step releases energy. The surface after was relaxed from this path's end, and may not be in its lowest form.", "eV": {"r²SCAN+rVV10": -1.97, "HSE06-D3(BJ)": -2.1, "rev-vdW-DF2": -1.67, "RPBE": -0.8, "ωB97M-V": -1.92}, "agreement": "The slab's 4 methods with dispersion agree on the sign, and span 0.43 eV, or 22% of r²SCAN+rVV10's value. RPBE, without dispersion, has the same sign as r²SCAN+rVV10."}, {"quantity": "reaction energy to the lowest product found", "definition": "The same equation's energy, to the lowest product of a separate search over sites and conformers, which a learned potential proposed and DFT relaxed. No path to that product was calculated. This case's series take this value. Its route or site, before it relaxed: at an OH bonded to three Zn, with that group's own hydrogen. In it O106 is bonded to Sn115, Zn102 and Zn92; Sn115 is bonded to O106, O117, O132, O127 and O105. It's the lower of the two in r²SCAN+rVV10, but in RPBE the product of the plain reaction energy lies lower.", "eV": {"r²SCAN+rVV10": -2.14, "HSE06-D3(BJ)": -2.16, "rev-vdW-DF2": -1.72, "RPBE": -0.59, "ωB97M-V": -2.07}, "agreement": "The slab's 4 methods with dispersion agree on the sign, and span 0.44 eV, or 21% of r²SCAN+rVV10's value. RPBE, without dispersion, has the same sign as r²SCAN+rVV10."}, {"quantity": "reaction energy before anything leaves", "definition": "The energy of the path's end less that of the reactants apart.", "eV": {"r²SCAN+rVV10": -2.71, "HSE06-D3(BJ)": -2.74, "rev-vdW-DF2": -2.27, "RPBE": -0.91, "ωB97M-V": -2.6}, "agreement": "The slab's 4 methods with dispersion agree on the sign, and span 0.47 eV, or 17% of r²SCAN+rVV10's value. RPBE, without dispersion, has the same sign as r²SCAN+rVV10."}, {"quantity": "desorption energy of what leaves", "definition": "The energy of the products apart less that of the path's end. It includes the surface's relaxation afterwards, and no barrier to it was searched for.", "eV": {"r²SCAN+rVV10": 0.74, "HSE06-D3(BJ)": 0.63, "rev-vdW-DF2": 0.6, "RPBE": 0.11, "ωB97M-V": 0.67}, "agreement": "The slab's 4 methods with dispersion agree on the sign, and span 0.14 eV, or 19% of r²SCAN+rVV10's value. RPBE, without dispersion, has the same sign as r²SCAN+rVV10.", "zero_point_term_to_add_eV": {"r²SCAN+rVV10": -0.05}}], "rate_constants": {"about": "log₁₀ of rates in s⁻¹ over one saddle at one site, by harmonic transition-state theory. Each takes its method's energies, and r²SCAN+rVV10's quantum vibrations of the atoms that the zero-point terms cover, with those under 50 cm⁻¹ raised to that. The spread is that of the methods with dispersion. It isn't the whole error, since tunnelling, other paths, anharmonic motion and the other atoms' entropy are left out. None is given where a barrier is too low for the theory, or from a molecule that the method binds by under 3kT. They haven't been checked against measurements, and aren't rates of growth or etching.", "tables": [{"of": "From the adsorbed complex over the saddle. The molecule can desorb instead, so this doesn't rank gases by how readily they react. The products lie above this saddle, so the whole step can be far slower. ", "rates": [{"celsius": 100, "log10_per_second": {"r²SCAN+rVV10": 5.5, "HSE06-D3(BJ)": 6.2, "rev-vdW-DF2": 6.4, "RPBE": null, "ωB97M-V": 5.2}, "spread_in_decades": 1.2}, {"celsius": 200, "log10_per_second": {"r²SCAN+rVV10": 7.2, "HSE06-D3(BJ)": 7.8, "rev-vdW-DF2": 7.9, "RPBE": null, "ωB97M-V": 7.0}, "spread_in_decades": 0.9}, {"celsius": 300, "log10_per_second": {"r²SCAN+rVV10": 8.4, "HSE06-D3(BJ)": 8.8, "rev-vdW-DF2": 8.9, "RPBE": null, "ωB97M-V": 8.2}, "spread_in_decades": 0.7}, {"celsius": 400, "log10_per_second": {"r²SCAN+rVV10": 9.2, "HSE06-D3(BJ)": 9.6, "rev-vdW-DF2": 9.7, "RPBE": null, "ωB97M-V": 9.0}, "spread_in_decades": 0.7}]}]}, "notes": ["In the potential, 1 of the 42 paths that were found reached the product with no saddle."], "states": {"about": "All of these are r²SCAN+rVV10's, unless a key names another method. An atom's number is its place in the cell, and a bonded neighbour is any atom within about 1.3 times the sum of the covalent radii, which at a saddle can be a mere contact. Energies count from the surface before the step, with any arriving gas far away. An imaginary wavenumber is from DFT's curvature along a direction that the optimiser's model gave, so its size is a lower limit. Stiff vibrations are the harmonic ones above 1300 cm⁻¹, of the atoms around the reacting bonds alone. A slab's gap and edges are those of the whole thin slab at its k-points, surface states and underside included, so they aren't the material's own. Where a molecule has no bound empty level, its LUMO is a state of its box. The dipole is the whole cell's, and is positive where its positive end is on top.", "in_order": [{"state": "the surface before the step", "is": "a minimum", "lengths_Å": {"O103–H109": 0.96}, "stiff_vibrations_per_cm": [3829, 3830], "bonded_neighbours_Å": {"O103": "H109 0.96, Zn97 2.09, Zn92 2.20, Zn95 2.20", "O106": "H112 0.96, Zn102 2.09, Zn92 2.20, Zn94 2.21", "H109": "O103 0.96"}, "bader_charges_e": {"O103": -1.25, "O106": -1.25, "H109": 0.54}, "gap_eV": {"r²SCAN+rVV10": 1.57, "HSE06-D3(BJ)": 2.86}, "band_edges_from_the_vacuum_eV": {"r²SCAN+rVV10": {"highest_filled": -4.23, "lowest_empty": -2.67}, "HSE06-D3(BJ)": {"highest_filled": -4.99, "lowest_empty": -2.13}}, "dipole_e_Å": 0.35}, {"state": "the arriving gas", "is": "a molecule of SnC₄H₁₂O₄", "lengths_Å": {"Sn115–O122": 1.95}, "stiff_vibrations_per_cm": [1474, 1494, 1500, 2990, 3048, 3079], "bonded_neighbours_Å": {"Sn115": "O132 1.95, O117 1.95, O122 1.95, O127 1.95", "O122": "C121 1.43, Sn115 1.95"}, "bader_charges_e": {"Sn115": 2.44, "O122": -1.17}, "homo_lumo_gap_eV": {"r²SCAN+rVV10": 4.47, "HSE06-D3(BJ)": 5.69}}, {"state": "the adsorbed complex", "is": "a minimum off the path, the lowest that was found with the gas whole, which may lie at another site", "energy_eV": -3.35, "lengths_Å": {"Sn115–O122": 2.04, "Sn115–O106": 1.95, "O127–Zn94": 2.04}, "stiff_vibrations_per_cm": [1463, 1483, 1502, 2958, 3008, 3017, 3425, 3625], "bonded_neighbours_Å": {"Zn94": "O90 1.94, O80 1.97, O82 2.00, O127 2.04", "O106": "Sn115 1.95, Zn102 1.95", "Sn115": "O106 1.95, O132 1.97, O122 2.04, O117 2.05, O127 2.14", "O122": "C121 1.41, Sn115 2.04", "O127": "C126 1.43, Zn94 2.04, Sn115 2.14"}, "bader_charges_e": {"Zn94": 1.3, "O106": -1.26, "Sn115": 2.48, "O122": -1.21, "O127": -1.21, "sum over the atoms from the gas": -0.19}, "gap_eV": {"r²SCAN+rVV10": 1.64, "HSE06-D3(BJ)": 2.96}, "dipole_e_Å": -0.31, "other_bonds_since_the_reactants": "Zn92–O117, Zn94–O127 and O105–H112 formed, and Zn91–O105, Zn92–O106, Zn94–O105, Zn94–O106 and O106–H112 parted"}, {"state": "the path's start", "is": "a minimum", "energy_eV": -3.15, "lengths_Å": {"H109–O122": 2.1, "Sn115–O103": 2.12, "O103–H109": 0.97, "Sn115–O106": 2.11, "Sn115–O122": 2.02}, "other_bonds_since_the_reactants": "Zn92–O117 formed, and Zn92–O103, Zn92–O106, Zn94–O106 and Zn95–O103 parted"}, {"state": "the saddle", "is": "a saddle", "energy_eV": -2.65, "lengths_Å": {"H109–O122": 1.16, "Sn115–O103": 2.02, "O103–H109": 1.29, "Sn115–O106": 2.1, "Sn115–O122": 2.25}, "angles_deg": {"O103–H109–O122": 145, "Sn115–O122–H109": 70, "H109–O103–Sn115": 78, "O122–Sn115–O103": 66}, "imaginary_wavenumber_per_cm": 709, "bonded_neighbours_Å": {"O103": "Zn97 1.90, Sn115 2.02", "O106": "H112 0.96, Zn102 1.95, Sn115 2.10", "H109": "O122 1.16, Sn115 2.16", "Sn115": "O127 2.00, O132 2.01, O103 2.02, O106 2.10, O117 2.10, O122 2.25, H109 2.16", "O122": "H109 1.16, C121 1.42, Sn115 2.25"}, "bader_charges_e": {"O103": -1.28, "O106": -1.26, "H109": 0.61, "Sn115": 2.56, "O122": -1.2}, "gap_eV": {"r²SCAN+rVV10": 1.61, "HSE06-D3(BJ)": 2.93}, "dipole_e_Å": -0.63, "other_bonds_since_the_reactants": "Zn92–O117 formed, and Zn92–O103, Zn92–O106, Zn94–O106 and Zn95–O103 parted"}, {"state": "the path's end", "is": "a minimum", "energy_eV": -2.71, "lengths_Å": {"H109–O122": 1.01, "Sn115–O103": 1.97, "O103–H109": 1.68, "Sn115–O106": 2.11, "Sn115–O122": 2.39}, "bonded_neighbours_Å": {"O103": "Zn97 1.89, Sn115 1.97", "O106": "H112 0.96, Zn102 1.96, Sn115 2.11", "H109": "O122 1.01", "Sn115": "O103 1.97, O127 2.00, O132 2.02, O117 2.10, O106 2.11, O122 2.39", "O122": "H109 1.01, C121 1.43, Sn115 2.39"}, "bader_charges_e": {"O103": -1.28, "O106": -1.26, "H109": 0.62, "Sn115": 2.55, "O122": -1.19}, "gap_eV": {"r²SCAN+rVV10": 1.61, "HSE06-D3(BJ)": 2.93}, "dipole_e_Å": -0.5, "other_bonds_since_the_reactants": "Zn92–O117 formed, and Zn92–O103, Zn92–O106, Zn94–O106 and Zn95–O103 parted"}, {"state": "the surface after the step", "is": "a minimum", "lengths_Å": {"Sn115–O103": 1.93, "Sn115–O106": 2.12}, "stiff_vibrations_per_cm": [3767], "bonded_neighbours_Å": {"O103": "Zn97 1.90, Sn115 1.93", "O106": "H112 0.97, Zn102 1.97, Sn115 2.12", "Sn115": "O103 1.93, O127 1.99, O132 2.00, O117 2.10, O106 2.12"}, "bader_charges_e": {"O103": -1.28, "O106": -1.26, "Sn115": 2.49}, "gap_eV": {"r²SCAN+rVV10": 1.61, "HSE06-D3(BJ)": 2.91}, "band_edges_from_the_vacuum_eV": {"r²SCAN+rVV10": {"highest_filled": -5.96, "lowest_empty": -4.35}, "HSE06-D3(BJ)": {"highest_filled": -6.83, "lowest_empty": -3.92}}, "dipole_e_Å": -0.69, "other_bonds_since_the_reactants": "Zn92–O117 formed, and Zn92–O103, Zn92–O106, Zn93–O107, Zn94–O106 and Zn95–O103 parted"}, {"state": "the leaving gas", "is": "a molecule of CH₄O", "lengths_Å": {"H109–O122": 0.96}, "stiff_vibrations_per_cm": [1376, 1475, 1495, 1508, 2989, 3037, 3113, 3832], "bonded_neighbours_Å": {"H109": "O122 0.96", "O122": "H109 0.96, C121 1.42"}, "bader_charges_e": {"H109": 0.56, "O122": -1.11}, "homo_lumo_gap_eV": {"r²SCAN+rVV10": 6.43, "HSE06-D3(BJ)": 7.07}}]}, "structures": {"about": "Positions in Å of the reacting groups and the atoms that hold them, with the vacuum along +z. The slab is periodic in its plane, so two bonded atoms may be printed a cell apart. The minima and saddles are r²SCAN+rVV10's.", "the path's start": "Zn92 0.81 8.03 15.45; Zn97 -1.99 9.58 15.36; Zn102 -1.98 6.46 15.34; O103 -1.83 9.46 17.30; O106 -1.74 6.50 17.26; H109 -2.68 9.58 17.76; H112 -1.44 5.69 17.70; Sn115 -1.07 7.98 18.61; C116 1.92 7.83 18.06; O117 0.70 8.11 17.39; H118 1.91 8.26 19.07; H119 2.76 8.28 17.51; H120 2.09 6.75 18.15; C121 -3.20 7.94 20.68; O122 -2.95 8.20 19.32; H123 -4.24 8.19 20.91; H124 -2.55 8.53 21.34; H125 -3.05 6.87 20.92; C126 0.14 6.31 20.82; O127 -0.42 6.30 19.53; H128 -0.55 6.73 21.57; H129 0.37 5.28 21.11; H130 1.06 6.90 20.87; C131 0.18 10.53 19.48; O132 -0.16 9.24 19.88; H133 0.74 10.54 18.52; H134 0.81 11.00 20.24; H135 -0.71 11.18 19.34", "the saddle": "Zn92 0.83 8.03 15.43; Zn97 -1.99 9.60 15.44; Zn102 -2.00 6.47 15.35; O103 -1.84 9.59 17.34; O106 -1.89 6.64 17.29; H109 -2.80 9.34 18.16; H112 -1.79 5.86 17.85; Sn115 -1.04 8.14 18.50; C116 1.93 7.67 18.09; O117 0.75 8.02 17.39; H118 1.87 8.00 19.13; H119 2.80 8.15 17.63; H120 2.09 6.58 18.08; C121 -3.40 9.49 20.22; O122 -3.14 8.70 19.07; H123 -4.30 10.10 20.06; H124 -2.56 10.14 20.47; H125 -3.59 8.83 21.07; C126 -0.47 6.64 21.03; O127 -0.75 6.53 19.65; H128 -1.23 7.23 21.56; H129 -0.46 5.64 21.46; H130 0.49 7.12 21.22; C131 0.25 10.63 19.44; O132 -0.18 9.36 19.85; H133 0.85 10.60 18.51; H134 0.87 11.07 20.23; H135 -0.60 11.31 19.26", "the path's end": "Zn92 0.84 8.03 15.41; Zn97 -1.98 9.60 15.48; Zn102 -2.00 6.48 15.36; O103 -1.81 9.64 17.36; O106 -1.95 6.70 17.30; H109 -3.02 9.37 18.49; H112 -1.87 5.93 17.88; Sn115 -1.01 8.20 18.45; C116 1.94 7.59 18.08; O117 0.78 8.00 17.38; H118 1.90 7.94 19.11; H119 2.84 8.01 17.60; H120 2.04 6.49 18.09; C121 -3.31 9.51 20.48; O122 -3.18 8.75 19.27; H123 -4.17 10.18 20.41; H124 -2.41 10.08 20.69; H125 -3.49 8.81 21.29; C126 -0.50 6.70 21.00; O127 -0.80 6.60 19.63; H128 -1.24 7.31 21.54; H129 -0.51 5.70 21.44; H130 0.48 7.15 21.18; C131 0.34 10.64 19.43; O132 -0.13 9.38 19.83; H133 0.93 10.60 18.50; H134 1.00 11.04 20.22; H135 -0.48 11.36 19.28"}, "notes_on_the_results": {"doubts": ["By the adsorbed complex, O106–H112 parted too. The equation doesn't show that, and the energies include it."]}, "run_times": ["search for the step's paths with the learned potential PET-MAD and D3(BJ) (135 atoms): 5,865 s on 16 vCPUs (AMD EPYC).", "first guesses at the step's saddles with the learned potential PET-MAD and D3(BJ) (135 atoms): 636 s on 16 vCPUs (AMD EPYC).", "searches for saddles and their ends with a learned potential, and not DFT, 3 runs (135 atoms): 21 to 429 s each on one shared H100.", "turning groups about their bonds, with no energies: 4 s on 4 vCPUs (AMD EPYC).", "relaxations with a learned potential, and not DFT, 2 runs (129 to 135 atoms): 50 to 77 s each on one shared H100.", "checks of the proposed structures with the learned potential PET-MAD and D3(BJ), 2 runs (135 atoms): 84 to 1,008 s each on 8 vCPUs (Intel Xeon).", "r²SCAN+rVV10 relaxation in our DFT code, with the learned potential PET-MAD choosing the steps, 10 runs (114 to 135 atoms): 36 to 331 s each on 16 vCPUs (AMD EPYC, Intel Xeon).", "r²SCAN+rVV10 single point in our DFT code, with a search for lower electronic states, 13 runs (114 to 135 atoms): 74 to 215 s each on 16 vCPUs (AMD EPYC, Intel Xeon).", "r²SCAN+rVV10 relaxation of a molecule in our DFT code, with the learned potential PET-MAD choosing the steps (21 atoms): 25 s on 16 vCPUs (AMD EPYC).", "r²SCAN+rVV10 single point of a molecule in our DFT code, with a search for lower electronic states (21 atoms): 61 s on 16 vCPUs (Intel Xeon).", "r²SCAN+rVV10 search for saddles and their ends in our DFT code, with the learned potential PET-MAD choosing the steps (135 atoms): 3,724 s on 16 vCPUs (AMD EPYC).", "search for the lowest product with the learned potential PET-MAD and D3(BJ) (135 atoms): 807 s on 16 vCPUs (AMD EPYC).", "r²SCAN+rVV10 relaxation of a molecule in our DFT code, with the learned potential PET-MAD choosing the steps, 2 runs (6 atoms): 18 to 27 s each on 8 vCPUs (AMD EPYC).", "r²SCAN+rVV10 single point of a molecule in our DFT code, with a search for lower electronic states, 2 runs (6 atoms): 22 to 23 s each on 8 vCPUs (AMD EPYC).", "rev-vdW-DF2 single point in our DFT code, with a search for lower electronic states, 2 runs (114 to 129 atoms): 60 to 92 s each on 16 vCPUs (AMD EPYC, Intel Xeon).", "RPBE single point in our DFT code, with a search for lower electronic states, 2 runs (114 to 129 atoms): 37 to 139 s each on 16 vCPUs (AMD EPYC, Intel Xeon).", "HSE06-D3(BJ) single point in our DFT code, with a search for lower electronic states (129 atoms): 403 s on 16 vCPUs (Intel Xeon).", "ωB97M-V single point in our DFT code, with a search for lower electronic states (129 atoms): 1,047 s on 16 vCPUs (Intel Xeon).", "rev-vdW-DF2 single point of a molecule in our DFT code, with a search for lower electronic states (21 atoms): 173 s on 16 vCPUs (Intel Xeon).", "RPBE single point of a molecule in our DFT code, with a search for lower electronic states (21 atoms): 27 s on 16 vCPUs (Intel Xeon).", "HSE06-D3(BJ) single point of a molecule in our DFT code, with a search for lower electronic states (21 atoms): 75 s on 16 vCPUs (Intel Xeon).", "ωB97M-V single point of a molecule in our DFT code, with a search for lower electronic states (21 atoms): 92 s on 16 vCPUs (AMD EPYC).", "rev-vdW-DF2 single point of a molecule in our DFT code, with a search for lower electronic states (6 atoms): 23 s on 8 vCPUs (Intel Xeon).", "RPBE single point of a molecule in our DFT code, with a search for lower electronic states (6 atoms): 14 s on 8 vCPUs (Intel Xeon).", "HSE06-D3(BJ) single point of a molecule in our DFT code, with a search for lower electronic states (6 atoms): 24 s on 8 vCPUs (Intel Xeon).", "ωB97M-V single point of a molecule in our DFT code, with a search for lower electronic states (6 atoms): 50 s on 8 vCPUs (AMD EPYC).", "HSE06-D3(BJ) single point in our DFT code, with a search for lower electronic states (114 atoms): 17 s on one H200.", "ωB97M-V single point in our DFT code, with a search for lower electronic states (114 atoms): 24 s on one H200.", "rev-vdW-DF2 single points on 4 structures in our DFT code, with a search for lower electronic states (135 atoms): 487 s on 16 vCPUs (Intel Xeon).", "RPBE single points on 4 structures in our DFT code, with a search for lower electronic states (135 atoms): 550 s on 16 vCPUs (Intel Xeon).", "HSE06-D3(BJ) single points on 4 structures in our DFT code, with a search for lower electronic states (135 atoms): 967 s on 16 vCPUs (AMD EPYC).", "ωB97M-V single points on 4 structures in our DFT code, with a search for lower electronic states (135 atoms): 2,640 s on 16 vCPUs (AMD EPYC).", "r²SCAN+rVV10 force constants by finite differences in our DFT code, 6 runs (21 to 135 atoms): 415 to 1,558 s each on 16 vCPUs (AMD EPYC, Intel Xeon).", "r²SCAN+rVV10 force constants by finite differences in our DFT code (6 atoms): 142 s on 8 vCPUs (Intel Xeon)."]}